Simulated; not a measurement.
{"subject": "Diffusion of one Ga adatom on bare θ-TaN(0001), ending in Ta", "series": ["Adatoms on bare θ-TaN(0001), ending in Ta, in which the adatom changes", "Ga adatoms on bare faces of compounds and semiconductors, in which the substrate changes"], "substrate": "The cell has Ta₄₈N₃₆ and one adatom, in 10.15 × 10.15 Å at 120°, and is 24.1 Å high. The slab was cut from the bulk crystal, with 7 atomic layers, and Ta outermost on both sides. The lowest 3 are held at the bulk's places. Its lattice constants are r²SCAN+rVV10's. θ-TaN has the structure of WC, and isn't the usual hexagonal phase, ε. Barrier films are mostly cubic or amorphous. The clean slab was relaxed in each semilocal method, also from one random shake, which found nothing lower by over 0.02 eV.", "method": {"rev-vdW-DF2": "Plane-wave PAW in the DFT code, with a cutoff of 510 eV (the middle of a smooth one), 3 × 3 k-points centred on Γ, Gaussian smearing of 0.15 eV extrapolated to zero, and a dipole correction. Sites and saddles were run without spin, unless a test of each found a lower magnetic state. Each site and saddle is converged to 0.03 eV/Å on DFT's own forces, and each saddle's DFT curvature along its path is negative or nearly zero, unless a doubt says otherwise. Forces had an SCF tolerance of 1e-6 eV an atom, which is looser than the default. Each energy had the default, and the program's search for lower electronic states. In a magnetic slab that search keeps the order of the slab's moments.", "r²SCAN+rVV10": "Converged in the same way in the same cell, with a cutoff of 510 eV. Its points began at rev-vdW-DF2's, and it had no search of its own for other sites or paths.", "RPBE": "Converged in the same way in the same cell, with a cutoff of 510 eV. rev-vdW-DF2's points didn't give its barriers, so it had a search of its own, from those paths.", "search": "The learned potential PET-MAD-S v1.6.0 and then PET-OMAD-S v1.0.0 and then PET-MAD-S v1.6.0, corrected to this case's 117 rev-vdW-DF2 points, proposed the structures. From 6 unlike places it found 2 sites and traced 3 paths between sites. Exchange with the surface's atoms isn't covered. Every energy here is DFT's, but which sites a saddle joins, and the stability of each point in other directions, rest on that corrected potential.", "left_out": "The energies have no zero-point or thermal part, and no spin–orbit coupling. The cell is neutral, and the surface has no defects but those named."}, "known_errors": ["Against 87 measured barriers on flat faces, mostly of metals, r²SCAN+rVV10's median error is 26% (0.08 eV), more often too high than too low, which misses our mark of 20%. Between cases that share an adatom or a substrate and differ by over 0.1 eV, it has the right order in 169 of 186 pairs, with a mean error of 47% of the mean difference. The measurements have errors too, and those of different laboratories sometimes differ severalfold. Only 9 of them aren't on metals (Ge(001), Si(001), TiO2(110), graphene), and there the median error is 31% (0.09 eV), or 26% in PBEsol.", "Against 26 measured adsorption energies of metal atoms, nearly all on metals, r²SCAN+rVV10's median error is 26% (0.53 eV; always guessing the measured median gives 15%), and it binds too strongly in 21. That misses our mark of 10%.", "A harder search from other starts, begun on another potential, was made for 19 random cases of this sort (4 slower ones, on the less symmetric faces above all, had not ended, and may do worse). It changed 1 of 18 barriers by over 0.03 eV (+0.12 eV), and 3 more had a value in only one of the searches. Rearranged structures are only met by chance, and it met one over 0.1 eV below the usual search's lowest in 4 of those cases. In one its lowest site was 0.1 eV (3%) lower.", "Thicker or wider slabs of this sort weren't tried with an adatom."], "meanings": "An adsorption energy is from the clean slab and the free atom, and is negative where the atom binds. A barrier for hopping is the highest saddle on the lowest route that was found from the adatom's lowest site to a copy of it, less that site's energy. A structure counts as rearranged, and not as a site, if an atom of the slab has left its place, or if the adatom lies over 2 Å below where it would touch the slab from above (by covalent radii).", "doubts": ["Some of these results are doubtful; see the notes after them."], "energies_eV": {"barrier for hopping, in the easiest direction": {"rev-vdW-DF2": 0.201, "r²SCAN+rVV10": 0.275, "RPBE": 0.189}, "adsorption energy": {"rev-vdW-DF2": -3.389, "r²SCAN+rVV10": -3.85, "RPBE": -3.003}}, "agreement_between_methods": ["The barrier for hopping spans 0.086 eV among these 3 methods, or 39% of their mean size.", "The adsorption energy spans 0.847 eV among these 3 methods, or 25% of their mean size.", "They agree on the sign of each energy that more than one of them gives."], "rates_per_second": {"about": "At 25, 100, 250 and 400 °C, for crossing one copy of that saddle from the site that its barrier counts from, by transition-state theory with no tunnelling or recrossing. Every method takes rev-vdW-DF2's prefactors, which treat the adatom alone, on a held slab, as a quantum harmonic oscillator. The prefactors haven't been checked against measurements, and an error of 0.1 eV in a barrier changes a rate 49-fold at 25 °C and 5.6-fold at 400 °C.", "hopping, in the easiest direction": {"prefactor": "2.9e12, 2.9e12, 2.9e12, 2.9e12 (from vibrations of 2.7, 2.7 and 4.5 THz at the site, and 2.8 and 4.1 THz across the saddle)", "rev-vdW-DF2": "1.2e9, 5.6e9, 3.4e10, 9.0e10", "r²SCAN+rVV10": "6.6e7, 5.6e8, 6.5e9, 2.5e10", "RPBE": "1.9e9, 8.1e9, 4.4e10, 1.1e11", "fastest_over_slowest": "28, 15, 6.7, 4.4"}}, "routes_in_rev-vdW-DF2": {"barrier for hopping, in the easiest direction": "Routes of this height span the whole plane. On the corrected potential one of them has 2 moves, of 1.6 and 1.8 Å, and advances by (-2.5, -1.5) Å."}, "sites_and_saddles_in_rev-vdW-DF2": {"lowest site": {"nearest_neighbours_A": "3 Ta at 2.70", "height_over_the_clean_slab's_outermost_atom_A": 2.07, "most_displaced_atom_of_the_slab": "Ta, by 0.05 Å", "adatom's_Bader_charge_e": -0.25, "adatom's_Hirshfeld_moment_muB": 0.0, "change_in_the_work_function_eV": -0.32, "atoms_around_the_adatom_A": "Ga 0.00 0.00 0.00; Ta 0.87 -1.50 -2.06; Ta 0.87 1.51 -2.06; Ta -1.74 0.00 -2.06; N 1.70 0.00 -3.53; N -0.85 -1.47 -3.53; N -0.85 1.47 -3.53; Ta 3.39 0.00 -2.07; Ta -1.70 -2.93 -2.07; Ta -1.70 2.94 -2.07"}, "saddle of the hop": {"energy_over_the_lowest_site_eV": 0.201, "nearest_neighbours_A": "2 Ta at 2.65", "height_over_the_clean_slab's_outermost_atom_A": 2.16, "most_displaced_atom_of_the_slab": "Ta, by 0.05 Å", "adatom's_Bader_charge_e": -0.14, "adatom's_Hirshfeld_moment_muB": 0.0, "change_in_the_work_function_eV": -0.27, "adatom's_rough_share_of_the_motion_along_the_path": 0.98, "atoms_around_the_adatom_A": "Ga 0.00 0.00 0.00; Ta 1.32 -0.75 -2.18; Ta -1.30 0.77 -2.18; Ta -1.25 -2.16 -2.13; Ta 1.28 2.21 -2.13; N -0.41 -0.71 -3.62"}, "other site 1": {"energy_over_the_lowest_site_eV": 0.05, "nearest_neighbours_A": "3 Ta at 2.69", "height_over_the_clean_slab's_outermost_atom_A": 2.08, "most_displaced_atom_of_the_slab": "Ta, by 0.03 Å", "adatom's_Bader_charge_e": -0.25, "adatom's_Hirshfeld_moment_muB": 0.0, "change_in_the_work_function_eV": -0.21, "atoms_around_the_adatom_A": "Ga 0.00 0.00 0.00; Ta -0.86 -1.49 -2.07; Ta -0.86 1.49 -2.07; Ta 1.72 0.00 -2.07; N 0.00 0.00 -3.54; Ta 1.68 -2.91 -2.07; Ta -3.36 0.00 -2.07; Ta 1.68 2.91 -2.07"}}, "in_the_other_searches": {"RPBE": {"lowest site": {"nearest_neighbours_A": "1 Ta at 2.73, 2 Ta at 2.74", "size_of_the_adatom's_moment_muB": 0.0}, "saddle of the easiest hop": {"nearest_neighbours_A": "2 Ta at 2.69", "size_of_the_adatom's_moment_muB": 0.0}}}, "clean_surface": {"work_function_eV": {"rev-vdW-DF2": 5.22, "r²SCAN+rVV10": 5.22, "RPBE": 4.92}, "top_layer's_d_band_centre_from_the_Fermi_level_eV": {"rev-vdW-DF2": {"Ta": 1.27}}, "largest_Hirshfeld_moment_of_an_atom_muB": {"rev-vdW-DF2": 0.0, "r²SCAN+rVV10": 0.32, "RPBE": 0.0}}, "free_atom": {"moment_muB": {"rev-vdW-DF2": 1.0, "r²SCAN+rVV10": 1.0, "RPBE": 1.0}}, "notes_on_the_results": {"doubts": ["For the other site 1 and clean slab, the program warned in r²SCAN+rVV10 that a lower magnetic order may exist.", "For the other site 1 and clean slab, the program warned in r²SCAN+rVV10 that it couldn't confirm the electronic state as the lowest.", "The clean slab is magnetic in r²SCAN+rVV10 (up to 0.32 μB on an atom), but not in rev-vdW-DF2 and RPBE. That magnetism may be an error of the functional, which its values then carry."]}, "run_times": ["r²SCAN+rVV10 relaxation of a clean slab (84 atoms): 3,736 s on 16 vCPUs (AMD EPYC).", "rev-vdW-DF2 relaxation of a clean slab, 2 runs (84 atoms): 76 to 416 s each on 16 vCPUs (AMD EPYC).", "search for sites and paths on the learned potential PET-MAD-S v1.6.0 (85 atoms): 91 s on 8 vCPUs (AMD EPYC).", "rev-vdW-DF2 single points that steer the search in the DFT code, 2 runs (85 atoms): 156 to 478 s each on 16 vCPUs (AMD EPYC, AMD EPYC 9755).", "search for sites and paths on the learned potential PET-OMAD-S v1.0.0, corrected to the DFT points so far, 8 runs (85 atoms): 140 to 4,645 s each on 8 vCPUs (AMD EPYC).", "rev-vdW-DF2 points that settle a minimum, and its search for lower states, in the DFT code, 4 runs (85 atoms): 564 to 2,531 s each on 16 vCPUs (AMD EPYC, Intel Xeon).", "rev-vdW-DF2 points that settle a saddle, and its search for lower states, in the DFT code, 7 runs (85 atoms): 267 to 3,440 s each on 16 vCPUs (Intel Xeon).", "search for sites and paths on the learned potential PET-OMAD-S v1.0.0, corrected to the DFT points so far (85 atoms): 1,157 s on 16 vCPUs (AMD EPYC).", "rev-vdW-DF2 points that settle a minimum, and its search for lower states, in the DFT code (85 atoms): 107 s on one H100.", "rev-vdW-DF2 points that settle a saddle, and its search for lower states, in the DFT code (85 atoms): 65 s on one H100.", "search for sites and paths on the learned potential PET-MAD-S v1.6.0, corrected to the DFT points so far, 4 runs (85 atoms): 97 to 284 s each on 8 vCPUs (AMD EPYC, Intel Xeon).", "rev-vdW-DF2 single point of a clean slab, with the search for lower states, in the DFT code (84 atoms): 363 s on 16 vCPUs (AMD EPYC).", "rev-vdW-DF2 states of a free atom in the DFT code (1 atoms): 200 s on 8 vCPUs (AMD EPYC).", "rev-vdW-DF2 single points for the adatom's vibrations in the DFT code, 2 runs (85 atoms): 26 to 39 s each on one H100.", "r²SCAN+rVV10 single point of a clean slab, with the search for lower states, in the DFT code (84 atoms): 2,567 s on 16 vCPUs (AMD EPYC).", "r²SCAN+rVV10 states of a free atom in the DFT code (1 atoms): 92 s on 8 vCPUs (AMD EPYC).", "r²SCAN+rVV10 points that settle a saddle, and its search for lower states, in the DFT code (85 atoms): 209 s on one H100.", "r²SCAN+rVV10 points that settle a minimum, and its search for lower states, in the DFT code, 2 runs (85 atoms): 228 to 232 s each on one H100.", "RPBE relaxation of a clean slab, 2 runs (84 atoms): 134 to 441 s each on 16 vCPUs (AMD EPYC).", "RPBE single point of a clean slab, with the search for lower states, in the DFT code (84 atoms): 514 s on 16 vCPUs (AMD EPYC).", "RPBE states of a free atom in the DFT code (1 atoms): 120 s on 8 vCPUs (Intel Xeon).", "RPBE points that settle a saddle, and its search for lower states, in the DFT code, 2 runs (85 atoms): 33 to 54 s each on one H100.", "RPBE points that settle a minimum, and its search for lower states, in the DFT code, 3 runs (85 atoms): 47 to 56 s each on one H100.", "RPBE single points that steer the search in the DFT code, 2 runs (85 atoms): 11 to 13 s each on one H100."]}